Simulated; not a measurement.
{"formula": "CdCr2SnO6", "space_group": "R3", "property": "effective masses", "method": {"name": "r²SCAN+U without spin–orbit coupling or phonons, as the bare bands' conductivity masses, averaged over each edge's carriers at 300 K", "program": "The DFT code and BoltzTraP2 26.3.1"}, "notes": ["A carrier's mass is the harmonic mean over directions.", "The distance to the next band is the least at one k-point, among the states within 0.1 eV of the edge.", "The moments are held in their order, which a real crystal may have lost at 300 K. Another order, even of nearly the same energy, can halve or double a heavy mass.", "These masses can depend strongly on the U, and with the same U two codes differed by a quarter in one of our tests. Real carriers in such a crystal may hop as small polarons, which are left out.", "The remaining notes are on the crystal's structure and ground state.", "In our tests on oxides, the gap in r²SCAN with a U missed measured ones by 0.5 eV on average, and was about as often too wide as too narrow.", "r²SCAN+U can choose the wrong magnetic order, or give one to a crystal that really has none."], "caution": "Some of these results are doubtful; see the notes after them.", "values": {"electron_mass_mₑ": 0.46, "electron_masses_by_direction_mₑ": {"in the ab plane": 0.46, "along c": 0.47}, "electron_density_of_states_mass_mₑ": 0.45, "effective_density_of_conduction_states_at_300_K_per_cm3": 7.5e+18, "distance_to_the_next_conduction_band_of_its_spin_eV": 0.58, "hole_mass_mₑ": 11, "hole_masses_by_direction_mₑ": {"in the ab plane": 8.7, "along c": 20}, "hole_density_of_states_mass_mₑ": 15, "effective_density_of_valence_states_at_300_K_per_cm3": 1.5e+21, "distance_to_the_next_valence_band_of_its_spin_eV": 0.09}, "structure": {"cell": {"a": 5.257, "c": 13.861}, "sites": [["Cd", "3a", 0, 0, 0], ["Cr", "3a", 0, 0, 0.2222], ["Cr", "3a", 0, 0, 0.7259], ["Sn", "3a", 0, 0, 0.5195], ["O", "9b", 0.0342, 0.3422, 0.8], ["O", "9b", 0.0782, 0.7235, 0.2944]], "relaxed_in": "r²SCAN+U (U = 1 eV on Cr)", "starting_structure": "a calculated one from the Alexandria database"}, "ground_state": {"method": "r²SCAN+U", "program": "dft", "energy_above_hull_meV_per_atom": 75, "magnetic_order": "antiferromagnetic"}, "notes_on_the_results": {"notes": ["The magnetic cell is twice as large as the crystal's primitive cell. That folds the bands, so the next band can be the same one, brought from another wavevector."], "on_the_method": {"known_error": "We have no test on magnets or on bands as narrow as its holes', whose masses depend strongly on the functional and the U, and whose real carriers often hop as small polarons."}}, "run_times": {"this_property": ["r²SCAN+U single point with band energies, 5 runs (20 atoms, 256 k-points, spin-polarised): from 36 s (bands at 67 k-points) to 2.2 min (bands at 253 k-points) on 16 vCPUs, summing to 6.5 min.", "BoltzTraP2, band interpolation and Boltzmann transport (20 atoms, 10 bands, 326 irreducible k-points): 8 s on 4 vCPUs (Intel Xeon).", "Together these used 1.7 vCPU-hours."]}}